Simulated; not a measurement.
{"film": "amorphous In–Ga–Zn oxide (In:Ga:Zn = 4:1:1)", "defect": "one added H", "method": "Plane-wave PAW DFT in VASP 6.6.1, with the potentials In_d, Ga_d_GW, Zn, O and H, at 450 eV, in a periodic amorphous cell of about 72 metal atoms, made self-consistent at the one k-point (¼, ¼, ¼). Each run begins with a rough one in PBEsol, which in a charged cell gives a BRMIX warning, as it starts from neutral atoms. Every run is a single point at a structure that r²SCAN relaxed in our DFT code, in a cell that a learned potential had quenched. A defect's structure is a minimum from a search about one site. It needn't be the lowest there, nor its charge the stable one. The cell has one defect for about 100 O, and a uniform background cancels any charge. Its O are matched to the perfect film's by the least movement, which also names any vacant site, and a distance from the defect is from the nearest of that site and its H. The O K edge is the absorption of X-rays by one O's 1s electron, in the dipole approximation, as the mean of three polarisations. The cell is made self-consistent, without spin, with a whole 1s electron or half of one taken from that O and from the cell, in the meta-GGA r²SCAN or LAK. With that density held, the empty levels are found at four special k-points. A line's energy is its level, plus the cost in total energy of the whole hole in the same functional, plus one constant for each method, which puts crystalline ZnO's highest peak at 537.6 eV, the median of seven published spectra, which span 1.1 eV. Lines are Gaussians, 1 eV wide at half height, and there are no vibrations or excitations of a second electron. Everything is for 528 to 548 eV. The edge is where the cross-section first reaches 0.25 Mb, the mean energy is weighted by it, and a peak is a maximum that stands out by 3% of the highest. An initial-state shift is the depth of r²SCAN's 1s level with no hole, less the mean in the perfect cell. For that, the levels of the half of the atoms that lie furthest from the defect are aligned with the perfect cell's. The O is the hydroxyl's, or at a vacancy the one within 4 Å whose level the vacancy changes most, up or down. It's compared with the O at the same site of the perfect film. A film's spectrum would be the mean over all its O. The initial-state shifts aren't corrected for the charged defect's periodic images or background. In, Ga and Zn count as bonded to O within 2.65, 2.35 and 2.5 Å, and to H within 2.45, 2.2 and 2.25, and H to O within 1.3.", "film's_making": "The film is modelled by 7 cubic, periodic and stoichiometric cells of 174 atoms, with no surface and no hydrogen of their own. A learned potential cooled each from a melt, at 10 K/ps from 1,900 to 700 K, at no pressure. 1 more of this film's cells was dropped for beginning to crystallise. r²SCAN relaxed the cells to zero pressure, though a cube keeps a shear stress of about 1 GPa, and aged them: it put a vacancy (neutral, and +2) or a proton at each O, or a hydride beside each metal atom, relaxed, undid that and relaxed again, and kept any form that was over 0.04 eV lower with no O–O or metal–metal bond. A wider search can still find lower ones. A sputtered or ALD film isn't made so, and its structure may differ.", "known_errors": "At three sites in r²SCAN with a whole hole, a 3×3×3 mesh in place of the four k-points changed the cross-section by 1% on average, and moved the edge and peaks by at most 0.1 eV, though a faint peak can come or go. No larger cell was tried, and no second code has repeated a spectrum.", "lab_check": "Six measured peaks of crystalline β-Ga₂O₃, In₂O₃ and Mg(OH)₂ were compared with our nearest ones. On the scale that we had fixed beforehand, from the highest peaks of ZnO and MgO, r²SCAN's with a whole hole were 1.0 eV off on average, or 30% of the peaks' spacing, which misses our bar of 15%. That matched different peaks of MgO, so after seeing the spectra we set the scale here on ZnO alone. On it the miss is 0.5 eV (15%) with a whole hole in either functional, which is no fresh test. Half a hole does as well on the oxides, but gives no separate first peak in the hydroxide. The heights weren't checked, and we found no measured spectrum of a film like these or of a defect.", "series": "O K edges: added H atoms in amorphous In–Ga–Zn oxide (In:Ga:Zn = 4:1:1)", "cell": {"name": "cell 2, site 130", "atoms_with_no_defect": "In48 Ga12 Zn12 O102", "side_Å": 13.23, "film's_density_g/cm³": 6.37}, "charge": "+1", "hydrogen_is": "a hydroxyl", "atoms_within_4_Å_of_the_defect_or_described_below,_by_their_numbers_in_this_cell,_xyz_in_Å": "H 174: 0.00 0.00 0.00; O 143: 0.77 -0.08 0.68; O 130: -1.10 -0.07 -1.00; Zn 64: 0.29 -1.91 1.31; O 128: 1.40 1.67 -1.35; In 37: 0.26 0.15 -2.59; Ga 51: 2.40 1.10 0.23; In 20: 0.21 1.18 2.44; O 133: -1.26 2.34 0.91; In 28: -2.68 1.19 -0.07; O 140: -1.65 -2.29 1.13; O 132: 1.37 -2.76 -0.25; O 100: 1.54 2.34 1.31; In 16: -2.37 -1.80 -1.07; O 169: -0.35 -0.77 3.13; In 9: -0.07 3.28 -0.53; Zn 70: 3.01 -1.70 -0.42; O 72: 1.01 -1.79 -2.85; O 78: 3.35 -0.36 1.13; Ga 54: 0.52 -3.23 -1.81; O 97: -3.32 0.28 1.89; In 0: -2.32 -1.20 2.93", "about_this_form": ["A wider search in r²SCAN has since found a lower form at this site and charge.", "The film doesn't go back once this defect is undone, so its changes include a lasting rearrangement."], "O": "atom 143", "is": "a hydroxyl's O", "neighbours_(and_how_many_O_each_metal_has)": "Zn at 1.99 Å (5 O), Ga at 2.07 Å (5 O), In at 2.24 Å (6 O); H at 1.025 Å", "from_the_defect_Å": 1.03, "in_the_perfect_film": "Ga at 1.83 Å (5 O), Zn at 1.94 Å (5 O), Zn at 2.10 Å (5 O), In at 2.17 Å (6 O)", "moved_from_there_Å": 1.45, "initial-state_shift_in_r²SCAN_eV": 0.46, "of_which_the_change_from_the_perfect_film_eV": 0.79, "absorption_in_the_perfect_film": {"cross-section_in_Mb_at_every_0.5_eV_from_528_eV": {"r²SCAN, whole hole": "0.00 0.00 0.00 0.00 0.01 0.02 0.06 0.12 0.22 0.40 0.65 0.86 0.83 0.73 0.73 0.78 0.78 0.61 0.48 0.46 0.53 0.62 0.65 0.64 0.66 0.69 0.75 0.85 0.90 0.82 0.63 0.48 0.43 0.44 0.42 0.39 0.36 0.33 0.31 0.31 0.31", "r²SCAN, half a hole": "0.00 0.00 0.00 0.01 0.02 0.05 0.10 0.15 0.24 0.38 0.61 0.82 0.86 0.80 0.75 0.87 0.84 0.66 0.56 0.56 0.64 0.73 0.70 0.65 0.66 0.73 0.85 1.00 1.09 1.00 0.79 0.65 0.61 0.58 0.53 0.49 0.45 0.41 0.38 0.37 0.36", "LAK, whole hole": "0.00 0.00 0.00 0.00 0.01 0.03 0.07 0.13 0.23 0.41 0.66 0.83 0.78 0.70 0.71 0.77 0.75 0.57 0.45 0.44 0.51 0.60 0.62 0.60 0.63 0.66 0.72 0.80 0.86 0.80 0.61 0.46 0.43 0.43 0.42 0.39 0.36 0.33 0.31 0.30 0.30"}, "peaks_in_eV_(and_Mb)": {"r²SCAN, whole hole": "533.7 (0.88), 535.7 (0.80), 542.0 (0.90)", "r²SCAN, half a hole": "533.8 (0.86), 535.7 (0.89), 538.6 (0.73), 542.0 (1.09)", "LAK, whole hole": "533.6 (0.84), 535.7 (0.78), 542.0 (0.86)"}, "edge_eV": {"r²SCAN, whole hole": 532.11, "r²SCAN, half a hole": 532.02, "LAK, whole hole": 532.07}, "mean_energy_eV": {"r²SCAN, whole hole": 539.18, "r²SCAN, half a hole": 539.45, "LAK, whole hole": 539.17}}, "absorption_with_the_defect": {"cross-section_in_Mb_at_every_0.5_eV_from_528_eV": {"r²SCAN, whole hole": "0.00 0.00 0.00 0.00 0.00 0.00 0.00 0.01 0.04 0.09 0.19 0.36 0.56 0.63 0.55 0.52 0.57 0.60 0.59 0.61 0.77 0.96 1.11 1.19 1.22 1.28 1.26 1.18 1.08 0.84 0.57 0.42 0.36 0.35 0.34 0.31 0.28 0.28 0.30 0.33 0.33", "r²SCAN, half a hole": "0.00 0.00 0.00 0.00 0.00 0.00 0.01 0.04 0.07 0.12 0.21 0.38 0.57 0.61 0.52 0.47 0.55 0.65 0.59 0.55 0.58 0.61 0.68 0.75 0.88 1.13 1.36 1.67 1.94 1.63 1.04 0.70 0.61 0.56 0.47 0.39 0.35 0.35 0.38 0.40 0.39", "LAK, whole hole": "0.00 0.00 0.00 0.00 0.00 0.00 0.00 0.01 0.03 0.09 0.17 0.33 0.53 0.61 0.54 0.51 0.56 0.59 0.58 0.59 0.74 0.96 1.11 1.20 1.18 1.20 1.19 1.11 1.05 0.88 0.62 0.44 0.37 0.36 0.34 0.31 0.28 0.28 0.30 0.32 0.34"}, "peaks_in_eV_(and_Mb)": {"r²SCAN, whole hole": "534.4 (0.63), 540.7 (1.29)", "r²SCAN, half a hole": "534.3 (0.62), 536.5 (0.65), 542.0 (1.94)", "LAK, whole hole": "534.4 (0.61), 540.7 (1.20)"}, "edge_eV": {"r²SCAN, whole hole": 533.22, "r²SCAN, half a hole": 533.13, "LAK, whole hole": 533.3}, "mean_energy_eV": {"r²SCAN, whole hole": 539.9, "r²SCAN, half a hole": 540.5, "LAK, whole hole": 539.95}}, "change_from_the_perfect_film_eV": {"edge": {"r²SCAN, whole hole": 1.11, "r²SCAN, half a hole": 1.11, "LAK, whole hole": 1.22}, "mean energy": {"r²SCAN, whole hole": 0.72, "r²SCAN, half a hole": 1.05, "LAK, whole hole": 0.78}}, "run_times": ["r²SCAN ground state, with core levels and field gradients, in VASP, 2 runs (174 to 175 atoms): 613 to 924 s each on 16 vCPUs (AMD EPYC).", "r²SCAN single point with a core hole, and its absorption at that density, in VASP, 2 runs (174 to 175 atoms): 2,206 to 2,483 s each on 16 vCPUs (Intel Xeon).", "r²SCAN single point with half a core hole, and its absorption at that density, in VASP, 2 runs (174 to 175 atoms): 3,161 to 3,192 s each on 16 vCPUs (AMD EPYC).", "LAK single point with a core hole, and its absorption at that density, in VASP, 2 runs (174 to 175 atoms): 2,900 to 3,659 s each on 16 vCPUs (AMD EPYC).", "LAK ground state, with core levels and field gradients, in VASP, 2 runs (174 to 175 atoms): 1,114 to 1,254 s each on 16 vCPUs (AMD EPYC, Intel Xeon)."]}